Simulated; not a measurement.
{"subject": "Diffusion of one W adatom on one layer of pseudomorphic Rh on Cu(111)", "series": ["Adatoms on one layer of pseudomorphic Rh on Cu(111), in which the adatom changes", "W adatoms on Cu(111), with a pseudomorphic cap beneath them, in which the cap changes"], "substrate": "The cell has Cu₄₈Rh₁₆ and one adatom, in 10.08 × 10.08 Å at 60°, and is 21.7 Å high. It was cut from the fcc crystal (a = 3.564 Å in PBEsol), with close-packed rows along x, and its lowest 32 atoms are held. The added element's arrangement is a chosen model, begun on the sites that continue the metal's own stacking, and wasn't compared with others, such as mixed, clustered or misfitted ones. The clean slab was relaxed in each semilocal method, also from one random shake, which found nothing lower by over 0.02 eV. No other reconstruction was tried, whatever the real face does.", "method": {"PBEsol": "Plane-wave PAW in the DFT code, with a cutoff of 420 eV (the middle of a smooth one), 3 × 3 k-points centred on Γ, Gaussian smearing of 0.15 eV extrapolated to zero, and a dipole correction. Spin is collinear, with a free moment. Each site and saddle is converged to 0.03 eV/Å on DFT's own forces, and each saddle's DFT curvature along its path is negative or nearly zero, unless a doubt says otherwise. Forces had an SCF tolerance of 1e-6 eV an atom, which is looser than the default. Each energy had the default, and the program's search for lower electronic states. In a magnetic slab that search keeps the order of the slab's moments.", "r²SCAN+rVV10": "Converged in the same way at its own lattice constant (-0.1%), with a cutoff of 450 eV. PBEsol's points didn't give its barriers, so it had a search of its own, from those paths.", "RPBE": "Converged in the same way at its own lattice constant (+3.1%), with a cutoff of 420 eV. Its points began at PBEsol's, and it had no search of its own for other sites or paths.", "search": "The learned potential PET-MAD-S v1.6.0 and then PET-OMAD-S v1.0.0, corrected to this case's 41 PBEsol points, proposed the structures. From 6 unlike places it found 3 sites and traced 4 paths between sites, and 6 exchanges with one surface atom, of which DFT followed the lowest if it came within about 0.6 eV of the hops. Every energy here is DFT's, but which sites a saddle joins, and the stability of each point in other directions, rest on that corrected potential.", "left_out": "The energies have no zero-point or thermal part, and no spin–orbit coupling. The cell is neutral, and the surface has no defects but those named."}, "known_errors": ["No measurement on a strained, capped, alloyed or partly covered metal was compared. Against 87 measured barriers on flat faces, mostly of metals, r²SCAN+rVV10's median error is 26% (0.08 eV), more often too high than too low, which misses our mark of 20%. Between cases that share an adatom or a substrate and differ by over 0.1 eV, it has the right order in 169 of 186 pairs, with a mean error of 47% of the mean difference. The measurements have errors too, and those of different laboratories sometimes differ severalfold. On the 67 that all three have, the median errors are 25% in r²SCAN+rVV10, 26% in PBEsol and 19% in RPBE.", "Against 26 measured adsorption energies of metal atoms, nearly all on metals, r²SCAN+rVV10's median error is 26% (0.53 eV; always guessing the measured median gives 15%), and it binds too strongly in 21. That misses our mark of 10%.", "A harder search from other starts, begun on another potential, was made for 24 random cases of this sort. It changed none of 31 barriers by over 0.03 eV, and 2 more had a value in only one of the searches. Rearranged structures are only met by chance, and it met one over 0.1 eV below the usual search's lowest in 1 of those cases. In one its lowest site was 1.6 eV (20%) higher.", "In 15 random cases on flat metals, two more layers with a finer k-mesh and more vacuum changed barriers by a mean of 0.01 eV (2% of their mean size) and at most 0.03 eV, and adsorption energies by a mean of 0.04 eV (1% or less of their mean size) and at most 0.14 eV. In 1 case the larger cell gave no barrier. In one more the two cells' lowest sites were unlike structures, 2.8 eV apart.", "In 11 random cases on flat metals, a wider cell changed barriers by a mean of 0.01 eV (3% of their mean size) and at most 0.07 eV, and adsorption energies by a mean of 0.04 eV (1% of their mean size) and at most 0.11 eV. In one more the two cells' lowest sites were unlike structures, 1.1 eV apart."], "meanings": "An adsorption energy is from the clean slab and the free atom, and is negative where the atom binds. A barrier for hopping is the highest saddle on the lowest route that was found from the adatom's lowest site to a copy of it, less that site's energy. A structure counts as rearranged, and not as a site, if an atom of the slab has left its place, or if the adatom lies over 2 Å below where it would touch the slab from above (by covalent radii). In an exchange the adatom takes a surface atom's place, and that atom becomes the adatom. Its barrier also counts from the lowest site.", "doubts": ["Some of these results are doubtful; see the notes after them."], "energies_eV": {"barrier for hopping, in the easiest direction": {"PBEsol": 0.292, "r²SCAN+rVV10": 0.254, "RPBE": 0.287}, "barrier for exchange with a surface atom": {"PBEsol": 0.876, "r²SCAN+rVV10": 0.597, "RPBE": 0.893}, "adsorption energy": {"PBEsol": -6.778, "r²SCAN+rVV10": -5.786, "RPBE": -5.638}, "energy after an exchange, from the adatom's lowest site": {"PBEsol": -1.01}}, "agreement_between_methods": ["The barrier for hopping spans 0.038 eV among these 3 methods, or 14% of their mean size.", "The adsorption energy spans 1.140 eV among these 3 methods, or 19% of their mean size.", "Of the easiest hop and exchange, the easiest hop is lower in PBEsol, r²SCAN+rVV10 and RPBE.", "They agree on the sign of each energy that more than one of them gives."], "rates_per_second": {"about": "At 25, 100, 250 and 400 °C, for crossing one copy of that saddle from the site that its barrier counts from, by transition-state theory with no tunnelling or recrossing. The prefactors haven't been checked against measurements, and an error of 0.1 eV in a barrier changes a rate 49-fold at 25 °C and 5.6-fold at 400 °C.", "hopping, in the easiest direction": {"prefactor": "6.2e12, 7.8e12, 1.1e13, 1.4e13 (assumed to be kT/h, so these rates may be tenfold off or more)", "PBEsol": "7.2e7, 8.9e8, 1.7e10, 9.1e10", "r²SCAN+rVV10": "3.2e8, 2.9e9, 3.9e10, 1.8e11", "RPBE": "8.7e7, 1.0e9, 1.9e10, 1.0e11", "fastest_over_slowest": "4.4, 3.3, 2.3, 1.9"}, "exchange with a surface atom": {"prefactor": "6.2e12, 7.8e12, 1.1e13, 1.4e13 (assumed to be kT/h, so these rates may be tenfold off or more)", "PBEsol": "9.7e-3, 1.1e1, 4.0e4, 3.9e6", "r²SCAN+rVV10": "5.0e2, 6.7e4, 1.9e7, 4.8e8", "RPBE": "5.0e-3, 6.8e0, 2.7e4, 2.9e6", "fastest_over_slowest": "1.0e5, 9.9e3, 7.1e2, 1.6e2"}}, "routes_in_PBEsol": {"barrier for hopping, in the easiest direction": "Routes of this height span the whole plane. On the corrected potential one of them has 4 moves, of 0.6, 0.9, 0.9 and 0.6 Å, and advances by (1.3, -2.2) Å.", "barrier for exchange with a surface atom": "On the corrected potential the Rh atom that is pushed out ends 2.5 Å from where the adatom was."}, "sites_and_saddles_in_PBEsol": {"lowest site": {"place": "an hcp hollow (above an atom of the second layer)", "nearest_neighbours_A": "3 Rh at 2.27", "height_over_the_clean_slab's_outermost_atom_A": 1.96, "most_displaced_atom_of_the_slab": "Rh, by 0.32 Å", "adatom's_Bader_charge_e": 0.75, "adatom's_Hirshfeld_moment_muB": 0.0, "change_in_the_work_function_eV": -1.16, "atoms_around_the_adatom_A": "W 0.00 0.00 0.00; Rh 1.34 0.78 -1.66; Rh -1.34 0.78 -1.66; Rh 0.00 -1.55 -1.66; Rh 0.00 2.90 -2.05; Rh -2.52 -1.45 -2.05; Rh 2.52 -1.45 -2.05; Cu 0.00 0.00 -3.94"}, "saddle of the hop": {"energy_over_the_lowest_site_eV": 0.292, "place": "0.3 Å from an fcc hollow (above no atom of the second layer)", "nearest_neighbours_A": "3 Rh at 2.28", "height_over_the_clean_slab's_outermost_atom_A": 1.9, "most_displaced_atom_of_the_slab": "Rh, by 0.53 Å", "adatom's_Bader_charge_e": 0.76, "adatom's_Hirshfeld_moment_muB": 0.0, "change_in_the_work_function_eV": -1.12, "adatom's_rough_share_of_the_motion_along_the_path": 0.3, "atoms_around_the_adatom_A": "W 0.00 0.00 0.00; Rh -1.34 -0.47 -1.79; Rh 1.33 -0.47 -1.79; Rh 0.00 1.82 -1.38; Rh 0.00 -2.65 -1.79; Rh 2.53 1.75 -1.94; Rh -2.53 1.75 -1.94; Rh -2.53 -2.64 -1.91; Rh 2.53 -2.63 -1.91; Cu 0.00 -1.19 -4.01"}, "saddle of the exchange": {"energy_over_the_lowest_site_eV": 0.876, "nearest_neighbours_A": "1 Rh at 2.23, 1 Rh at 2.28, 1 Rh at 2.33", "height_over_the_clean_slab's_outermost_atom_A": 1.66, "most_displaced_atom_of_the_slab": "Rh, by 1.71 Å, with its neighbours 1 W at 2.23 Å", "adatom's_Bader_charge_e": 0.85, "adatom's_Hirshfeld_moment_muB": 0.0, "change_in_the_work_function_eV": -0.77, "adatom's_rough_share_of_the_motion_along_the_path": 0.42, "atoms_around_the_adatom_A": "W 0.00 0.00 0.00; Rh 0.37 -2.19 -0.09; Rh -1.09 0.59 -1.91; Rh 1.52 0.54 -1.68; Rh -2.19 -1.56 -1.11; Rh 0.22 2.77 -1.49; Rh 2.70 -1.61 -1.24; Cu 0.25 -0.09 -3.88; Rh -3.55 0.55 -1.74; Rh -2.30 2.80 -1.73"}, "end of the exchange": {"energy_over_the_lowest_site_eV": -1.01, "nearest_neighbours_A": "1 Rh at 2.30, 2 Rh at 2.47, 1 Rh at 2.48, 1 Rh at 2.59, 1 Rh at 2.60, 1 Rh at 2.61, 1 Cu at 2.65", "height_over_the_clean_slab's_outermost_atom_A": 0.08, "most_displaced_atom_of_the_slab": "Rh, by 2.33 Å, with its neighbours 1 W at 2.30, 1 Rh at 2.55 Å", "place": "in the place of the atom that it pushed out", "adatom's_Bader_charge_e": 1.01, "adatom's_Hirshfeld_moment_muB": 0.0, "change_in_the_work_function_eV": -0.54, "atoms_around_the_adatom_A": "W 0.00 0.00 0.00; Rh -0.63 -1.02 1.96; Rh 1.23 2.14 -0.08; Rh 2.47 -0.08 -0.13; Rh -1.31 2.10 -0.13; Rh 1.21 -2.25 0.46; Rh -1.31 -2.24 -0.17; Rh -2.57 -0.06 0.47; Cu 1.21 -0.81 -2.21; Cu -0.04 1.41 -2.27; Cu -1.30 -0.76 -2.21; Cu 2.48 1.41 -2.24; Cu -2.57 1.38 -2.21; Cu -0.01 -2.96 -2.22"}, "other site 1": {"energy_over_the_lowest_site_eV": 0.035, "place": "a bridge", "nearest_neighbours_A": "2 Rh at 2.30, 1 Rh at 2.40, 1 Rh at 2.55", "height_over_the_clean_slab's_outermost_atom_A": 1.78, "most_displaced_atom_of_the_slab": "Rh, by 0.66 Å", "adatom's_Bader_charge_e": 0.77, "adatom's_Hirshfeld_moment_muB": 0.0, "change_in_the_work_function_eV": -0.9, "atoms_around_the_adatom_A": "W 0.00 0.00 0.00; Rh 0.52 -1.24 -1.86; Rh -0.82 1.07 -1.86; Rh 1.77 1.02 -1.26; Rh -1.98 -1.14 -1.13; Rh 3.04 -1.16 -1.79; Rh 0.51 3.21 -1.79; Rh -0.77 -3.35 -1.79; Rh -3.29 1.01 -1.79; Cu 0.53 0.31 -3.93"}, "other site 2": {"energy_over_the_lowest_site_eV": 0.245, "place": "an fcc hollow (above no atom of the second layer)", "nearest_neighbours_A": "3 Rh at 2.27", "height_over_the_clean_slab's_outermost_atom_A": 1.99, "most_displaced_atom_of_the_slab": "Rh, by 0.33 Å", "adatom's_Bader_charge_e": 0.75, "adatom's_Hirshfeld_moment_muB": 0.0, "change_in_the_work_function_eV": -1.18, "atoms_around_the_adatom_A": "W 0.00 0.00 0.00; Rh 0.00 1.54 -1.68; Rh 1.33 -0.77 -1.68; Rh -1.33 -0.77 -1.67; Rh 2.52 1.46 -2.06; Rh -2.52 1.46 -2.06; Rh 0.00 -2.91 -2.06"}}, "in_the_other_searches": {"r²SCAN+rVV10": {"lowest site": {"nearest_neighbours_A": "2 Rh at 2.31, 1 Rh at 2.39, 1 Rh at 2.48", "size_of_the_adatom's_moment_muB": 0.07}, "saddle of the easiest hop": {"nearest_neighbours_A": "1 Rh at 2.31, 1 Rh at 2.32, 1 Rh at 2.44, 1 Rh at 2.48", "size_of_the_adatom's_moment_muB": 0.06}}}, "clean_surface": {"work_function_eV": {"PBEsol": 5.51, "r²SCAN+rVV10": 5.47, "RPBE": 5.22}, "top_layer's_d_band_centre_from_the_Fermi_level_eV": {"PBEsol": {"Rh": -1.93}}, "largest_Hirshfeld_moment_of_an_atom_muB": {"PBEsol": 0.0, "r²SCAN+rVV10": 0.46, "RPBE": 0.0}}, "free_atom": {"moment_muB": {"PBEsol": 6.0, "r²SCAN+rVV10": 6.0, "RPBE": 6.0}, "note": "Each is that method's lowest state, while the real atom has 4 unpaired electrons (by ASE's table)."}, "notes_on_the_results": {"doubts": ["For the lowest site, saddle of the exchange and end of the exchange, the program warned in r²SCAN+rVV10 that it couldn't confirm the electronic state as the lowest.", "The clean slab is magnetic in r²SCAN+rVV10 (up to 0.46 μB on an atom), but not in PBEsol and RPBE. That magnetism may be an error of the functional, which its values then carry."]}, "run_times": ["r²SCAN+rVV10 relaxation of a bulk metal in the DFT code (1 atoms): 8 s on 8 vCPUs (AMD EPYC).", "r²SCAN+rVV10 relaxation of a clean slab (64 atoms): 806 s on 16 vCPUs (AMD EPYC).", "PBEsol relaxation of a bulk metal in the DFT code (1 atoms): 7 s on 8 vCPUs (AMD EPYC).", "PBEsol relaxation of a clean slab, 2 runs (64 atoms): 29 to 191 s each on 16 vCPUs (AMD EPYC).", "search for sites and paths on the learned potential PET-MAD-S v1.6.0 (65 atoms): 646 s on 8 vCPUs (AMD EPYC).", "PBEsol single points that steer the search in the DFT code, 10 runs (65 atoms): 79 to 321 s each on 16 vCPUs (AMD EPYC, AMD EPYC 9755, Intel Xeon, Intel Xeon 6975P-C).", "search for sites and paths on the learned potential PET-OMAD-S v1.0.0, corrected to the DFT points so far, 11 runs (65 atoms): 151 to 666 s each on 8 vCPUs (AMD EPYC, Intel Xeon).", "PBEsol points that settle a minimum, and its search for lower states, in the DFT code, 5 runs (65 atoms): 370 to 1,109 s each on 16 vCPUs (AMD EPYC, Intel Xeon).", "PBEsol points that settle a saddle, and its search for lower states, in the DFT code, 2 runs (65 atoms): 642 to 851 s each on 16 vCPUs (Intel Xeon).", "PBEsol single point of a clean slab, with the search for lower states, in the DFT code (64 atoms): 208 s on 16 vCPUs (AMD EPYC).", "PBEsol states of a free atom in the DFT code (1 atoms): 13 s on 8 vCPUs (AMD EPYC).", "r²SCAN+rVV10 single point of a clean slab, with the search for lower states, in the DFT code (64 atoms): 290 s on 16 vCPUs (AMD EPYC).", "r²SCAN+rVV10 states of a free atom in the DFT code (1 atoms): 31 s on 8 vCPUs (AMD EPYC).", "r²SCAN+rVV10 points that settle a minimum, and its search for lower states, in the DFT code, 6 runs (65 atoms): 1,300 to 3,827 s each on 16 vCPUs (AMD EPYC, Intel Xeon).", "r²SCAN+rVV10 points that settle a saddle, and its search for lower states, in the DFT code, 4 runs (65 atoms): 1,199 to 2,420 s each on 16 vCPUs (AMD EPYC).", "r²SCAN+rVV10 single points that steer the search in the DFT code, 5 runs (65 atoms): 365 to 2,280 s each on 16 vCPUs (AMD EPYC, AMD EPYC 9755, Intel Xeon).", "RPBE relaxation of a bulk metal in the DFT code (1 atoms): 6 s on 8 vCPUs (AMD EPYC).", "RPBE relaxation of a clean slab, 2 runs (64 atoms): 44 to 376 s each on 16 vCPUs (AMD EPYC).", "RPBE single point of a clean slab, with the search for lower states, in the DFT code (64 atoms): 504 s on 16 vCPUs (AMD EPYC).", "RPBE states of a free atom in the DFT code (1 atoms): 13 s on 8 vCPUs (AMD EPYC).", "RPBE points that settle a minimum, and its search for lower states, in the DFT code, 3 runs (65 atoms): 599 to 1,406 s each on 16 vCPUs (AMD EPYC, Intel Xeon).", "RPBE points that settle a saddle, and its search for lower states, in the DFT code, 2 runs (65 atoms): 749 to 1,246 s each on 16 vCPUs (AMD EPYC)."]}